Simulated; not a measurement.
{"formula": "Co6ZnGa5", "space_group": "Cmmm", "property": "relaxed structure and formation energy", "method": {"name": "r²SCAN", "program": "dft", "known_error": "On magnetic metals in our tests, it missed measured formation enthalpies by 0.08 eV per atom and volumes by 2% on average. Its competing phases and elements may have used any of our builds. Put on one zero, their energies agreed within 0.13 meV per atom in nine of ten, but about one magnetic run in fifty ended in another state."}, "notes": ["A learned potential took the relaxation's first steps, and DFT finished it. No distortion of lower symmetry was looked for, except any that an order of spins or orbitals brings, so the crystal may be unstable against one.", "The hull is built from a list of measured and predicted phases of these elements, in the same method. Most of those were relaxed by a learned potential and then loosely by DFT, which in a few left the potential's cell as it was.", "In our tests the cohesive energies of 22 transition metals missed by 0.4 eV per atom on average, and a compound carries its elements' errors in proportion.", "The states at the Fermi level are averaged over about 0.1 eV.", "A label such as Co1 counts that element's sites, in the structure's order.", "The formation energy is relative to ferromagnetic fcc Co (lower in r²SCAN than its usual form), hcp Zn and α-Ga.", "Our list of phases has no other structure of this formula, so none was compared.", "r²SCAN puts the magnetic metals Cr, Fe and Co too low in energy beside many of their compounds, so one that has been made can seem unstable, most of all where that element is among its competing phases. In our tests, the formation energies of CoSb, Co₂P, Zr₂Co, HfCo₂, FeGe, FeSi and Cr₃Si lay about 0.1 to 0.2 eV per atom above measured ones, but those of Pt's alloys with Cr or Fe (CrPt₃, FePt, FePt₃ and Fe₃Pt) lay about as far below.", "r²SCAN can give a metal moments that are too large, or that the real one lacks, and can choose the wrong order."], "structure": {"cell": {"a": 3.984, "b": 11.957, "c": 5.876}, "sites": [["Co", "4k", 0, 0, 0.2551], ["Co", "8n", 0, 0.3317, 0.2506], ["Zn", "2b", 0.5, 0, 0], ["Ga", "2c", 0.5, 0, 0.5], ["Ga", "4i", 0, 0.1636, 0], ["Ga", "4j", 0, 0.1669, 0.5]], "relaxed_in": "r²SCAN", "before_relaxation": {"source": "a calculated one from the Alexandria database", "space_group": "Cmmm", "cell": {"a": 4.069, "b": 12.213, "c": 5.755}, "sites": [["Co", "4k", 0, 0, 0.2555], ["Co", "8n", 0, 0.3313, 0.2505], ["Zn", "2b", 0.5, 0, 0], ["Ga", "2c", 0.5, 0, 0.5], ["Ga", "4i", 0, 0.1634, 0], ["Ga", "4j", 0, 0.1668, 0.5]]}}, "values": {"formation_energy_eV_per_atom": -0.163, "energy_above_hull_meV_per_atom": 4, "cohesive_energy_eV_per_atom": 3.83, "band_gap_eV": 0.0, "states_at_fermi_level_per_eV_per_atom": 0.25, "unenhanced_sommerfeld_coefficient_mJ_per_K2_per_mol_of_atoms": 0.6, "density_g_per_cm3": 9.11, "volume_Å3_per_atom": 11.66, "magnetic_order": "antiferromagnetic", "kind_of_order_is_decided_in_this_method": true, "net_moment_μB_per_formula_unit": 0.0, "dimensions_of_bonding": 3, "is_polar": false, "nearest_neighbours_Å": {"Co–Ga": 2.46, "Co–Zn": 2.49}, "neighbours": {"Co1": "6 Ga at 2.46 Å, 2 Zn at 2.49 Å and 5 Co (4 at 2.83 and 1 at 2.88 Å)", "Co2": "7 Ga at 2.46 to 2.49 Å, 1 Zn at 2.49 Å and 4 Co (2 at 2.79 and 2 at 2.83 Å)", "Zn": "8 Co at 2.49 Å and 4 Ga at 2.79 Å", "Ga1": "8 Co (4 at 2.46 and 4 at 2.49 Å) and 4 Ga at 2.82 Å", "Ga2": "8 Co (2 at 2.46, 4 at 2.48 and 2 at 2.49 Å), 2 Zn at 2.79 Å and 4 Ga (2 at 2.87 and 2 at 2.94 Å)", "Ga3": "8 Co (4 at 2.46 and 4 at 2.47 Å) and 4 Ga (2 at 2.81 and 2 at 2.82 Å)"}, "shortest_distances_of_other_pairs_Å": {"Zn–Zn": 3.98}, "lowest_mixture_of_other_formulas": [{"formula": "CoGa", "space_group": "Pm-3m", "share_of_atoms": 0.833, "formation_energy_eV_per_atom": -0.189, "structure_is_from": "the Materials Project"}, {"formula": "Co2Zn3", "space_group": "P4_132", "share_of_atoms": 0.139, "formation_energy_eV_per_atom": -0.069, "structure_is_from": "our own calculations"}, {"formula": "Co", "share_of_atoms": 0.028}], "energy_above_that_mixture_meV_per_atom": 4}, "notes_on_the_results": {"notes": ["The relaxed crystal is itself among the listed phases, one from Alexandria."]}, "run_times": {"relaxation_and_ground_state": ["The learned potential PET-OMat, first guess at the structure, which DFT may not use (12 atoms): 13 s on 4 vCPUs (AMD EPYC).", "r²SCAN single point, 2 runs (12 atoms, spin-polarised): 3.6 min (216 k-points, light settings) and 4.4 min (72 k-points) on 4 vCPUs (AMD EPYC).", "r²SCAN relaxation, 3 runs (spin-polarised): from 22 s (12 atoms, 270 k-points, 6 steps) to 52 s (24 atoms, 400 k-points, 5 steps) on 16 vCPUs (AMD EPYC), summing to 2.0 min.", "r²SCAN single point, 11 runs (12 atoms, light settings): from 11 s (216 k-points) to 58 s (216 k-points, spin-polarised) on 4 vCPUs (AMD EPYC), summing to 4.9 min.", "r²SCAN single point, 30 runs (spin-polarised): from 7 s (12 atoms, 216 k-points, light settings) to 54 s (24 atoms, 400 k-points) on 16 vCPUs (AMD EPYC), summing to 9.9 min.", "r²SCAN single point with band energies (24 atoms, 400 k-points, bands at 156 k-points, spin-polarised): 69 s on 16 vCPUs (AMD EPYC).", "Together these used 4.4 vCPU-hours."]}}